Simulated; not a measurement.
{"what": "The least recoil energy that knocks GeH off a surface, as in sputtering and in the ion step of plasma atomic layer etching", "surface": "Ge(100)-(2×1), with one H on each dimer atom", "kick": "It's given to the group GeH, led by its Ge, along the outward normal.", "series": "Other records change the material, its ending, the modifier, its coverage, the kicked atoms or the angle.", "method": "Born–Oppenheimer molecular dynamics in plane-wave PAW DFT, with r²SCAN in VASP, a cutoff of 400 eV and no dipole correction. It has a shifted 2×2 mesh, Gaussian smearing of 0.08 eV, whose free energy it follows, and the PAW files Ge and H.", "search": "The kicked atoms are given one common velocity, and the rest start still, at 0 K. Velocity Verlet moves them on VASP's forces, with no thermostat and a time step that keeps each move under about 0.1 Å. As bonds stretch, the electrons are solved again from spin-polarised starts, and a lower state is taken. A trial near the threshold then goes back to about where that state became the lower. The energy that it still gains is added to the outward motion of the kicked atoms and their ligands. A trial ends once the leading atom has turned back, or has come clear, with whatever it carries, by 2.5 Å more than the covalent radii's sum and at least 4 Å, or by 0.8 Å less once it's over the whole slab and pulled by under 0.2 eV/Å. One that does neither in 1.6 ps or 700 steps, or that nears the slab's next image, counts as not leaving. One that is clear counts as leaving if it has energy to spare. That is its kinetic energy along the normal, less the binding that remains and the numerical drift of the total energy, of which a hot molecule, or one with atoms that weren't kicked, is charged only its rise's share. The binding comes from the slab and the fragment calculated apart, each neutral and as it stands. Kicks are tried until one that takes it off and one that doesn't lie within 6%. That assumes that a stronger kick never does less, which can fail where the atom runs into others or can take them with it. Where that seemed likely, a weaker kick was tried too.", "limits": "This is one site and one direction, and counts only the first flight. What leaves is taken to be neutral, and the electrons stay in their lowest state that was found. Their total spin is free to change, which a real flight may be too quick for, and would then cost more. There are no vibrations, which would spread the threshold, and no spin–orbit coupling, which would lower it for a heavy open-shell atom. It isn't the ion energy at which sputtering begins, since an ion passes on only part of its energy, and that has to be turned outwards.", "check_against_measurements": "Three thresholds in r²SCAN were checked against electron-beam damage. A threshold's largest part is the energy to free an atom, which was checked by 24 elements' cohesive energies, without zero-point or spin–orbit terms. In r²SCAN those are a mean of 0.36 eV (6%) off, and the differences between elements 0.51 eV (25%), of which 94% have the right sign. The three thresholds meet the marks that were set beforehand, but those differences miss theirs, of 20%, so a comparison between elemental solids is rough. Ge's own cohesive energy is 3.89 eV, 0.8% over its sublimation enthalpy at 298 K (CODATA, 1989). Its bonds to other elements weren't checked.", "slab": "Ge₅₆H₂₄, over 128 Å². The slab was cut from the bulk crystal, with 7 atomic layers and an H-capped back. The lowest 2 layers and their H are held. Its lattice is r²SCAN+rVV10's, from our DFT code. Its free atoms were relaxed in r²SCAN in VASP, to a largest force of 0.04 eV/Å.", "threshold_in_r²SCAN": {"eV": 7.81, "between_eV": [7.76, 8.04], "found": "where the spare energy vanishes, by interpolation", "the_Ge_leaves_just_above_it_as": "GeH", "ratio_to_the_frozen_removal_energy": 1.34, "note": "After a kick of 7.76 eV, GeH comes clear, but too slowly along the normal to get away. It then still has 0.7 eV of sideways motion, and wasn't followed further, so it might bounce off, and a kick under this threshold remove it in the end."}, "the_kicked_atoms": {"about": "In r²SCAN, before the kick. Bonds are judged by distance, up to 1.25 times the covalent radii's sum, but none is counted between a compound's cations, and only one for an H on a non-metal. Bader's charges scatter by about 0.1 e between like atoms, and divide a bond between the host's own atoms unreliably.", "kicked_mass_Da": 73.6, "depth_of_the_Ge_under_the_highest_atom_Å": 1.45, "bonds_to_the_rest_Å": {"Ge–Ge": [2.45, 2.45, 2.5]}, "bonds_within_the_group_Å": {"Ge–H": [1.55]}, "Bader_charges_e": {"the_kicked_Ge": 0.28, "the_whole_group": 0.0, "mean_of_the_atoms_that_hold_it": {"Ge": 0.09}}, "the_slab's_gap_on_these_k_points_eV": 1.39}, "frozen_removal_energy": {"about": "The energy to take the kicked atoms far away with every atom frozen, theirs and the slab's, as single points on the r²SCAN structure. The slab and the free atoms are each neutral, and each the lowest that a few starting spins led to. The other methods start from r²SCAN's electronic states, and only rVV10 has long-range dispersion. Nothing relaxes, so it's more than a desorption energy.", "eV": {"r²SCAN": 5.84, "r²SCAN+rVV10": 6.01, "PBEsol": 5.84, "RPBE": 4.89, "HSE06": 5.93}, "the_methods": "agree that it costs energy", "spread_eV": 1.12, "spread_%_of_r²SCAN's": 19.1, "moments_in_r²SCAN_μB": {"free GeH": 1, "the slab that is left": 1.0}}, "trials_in_r²SCAN": [{"kick_eV": 7.76, "outcome": "GeH comes clear, but would fall back", "after_fs": 352, "steps_calculated": 274, "highest_rise_of_the_group's_centre_Å": 4.89, "kinetic_energy_along_the_normal_eV": 0.0, "binding_that_remains_eV": 0.12, "spare_eV": -0.12, "gained_by_changes_of_spin_state_eV": 0.1, "drift_of_the_total_energy_%_of_the_kick": 0.0}, {"kick_eV": 8.04, "outcome": "GeH leaves", "after_fs": 191, "steps_calculated": 144, "highest_rise_of_the_group's_centre_Å": 4.65, "kinetic_energy_along_the_normal_eV": 0.79, "binding_that_remains_eV": 0.13, "spare_eV": 0.63, "gained_by_changes_of_spin_state_eV": 0.1, "drift_of_the_total_energy_%_of_the_kick": 0.3}, {"kick_eV": 8.482, "outcome": "GeH leaves", "after_fs": 184, "steps_calculated": 136, "highest_rise_of_the_group's_centre_Å": 4.95, "kinetic_energy_along_the_normal_eV": 1.38, "binding_that_remains_eV": 0.13, "spare_eV": 1.21, "gained_by_changes_of_spin_state_eV": 0.1, "drift_of_the_total_energy_%_of_the_kick": 0.4}], "the_slowest_flight_that_left": {"about": "In r²SCAN, after the kick of 8.04 eV. The rise, the kinetic energy and the pull are along the normal, for the centre of mass of the kicked atoms with any ligands that hung on them, less any that have broken away. Their moment is that within the PAW spheres, which hold only part of it.", "columns": ["fs", "rise_Å", "kinetic_energy_eV", "the_cell's_potential_energy_eV", "pull_back_eV_per_Å", "moment_μB"], "rows": [[12.97, 0.58, 6.98, 1.03, 3.21, 0.0], [25.45, 1.08, 5.14, 2.72, 3.95, 0.0], [39.38, 1.54, 3.49, 4.18, 2.5, 0.0], [55.92, 2.01, 2.75, 4.42, 1.32, 0.0], [76.0, 2.52, 2.2, 5.19, 0.8, 0.07], [97.51, 3.02, 1.85, 5.38, 0.75, 0.16], [121.57, 3.51, 1.38, 5.64, 0.87, 0.18], [149.39, 4.01, 1.09, 5.95, 0.55, 0.27], [181.88, 4.51, 0.82, 6.22, 0.28, 0.3]], "hardest_pull_eV_per_Å": 3.95, "at_a_rise_of_Å": 1.08, "as_GeH_comes_clear": {"angle_from_the_normal_deg": 36, "kinetic_energy_of_its_sideways_motion_eV": 0.42, "kinetic_energy_of_its_rotation_and_vibration_eV": 0.14, "kinetic_energy_of_the_slab_eV": 0.4, "largest_move_of_an_atom_of_the_slab_Å": 1.6}}, "tests_of_the_method": {"The frozen removal energy in r²SCAN on a Γ-centred 3×3 mesh": {"eV": 5.85, "difference_eV": 0.0, "difference_%": 0.1}, "The whole search in PBEsol, on the slab relaxed in it at the same lattice": {"eV": 7.31, "difference_eV": -0.5, "difference_%": -6.4, "between_eV": [7.111, 7.502]}, "The whole search in RPBE, on the slab relaxed in it at the same lattice": {"eV": 6.03, "difference_eV": -1.78, "difference_%": -22.8, "between_eV": [5.866, 6.189]}}, "structure": {"about": "In Å, with atoms counted from 0.", "cell": [[11.313, 0.0, 0.0], [0.0, 11.313, 0.0], [0.0, 0.0, 24.7]], "symbols": ["Ge", "Ge", "Ge", "Ge", "Ge", "Ge", "Ge", "Ge", "Ge", "Ge", "Ge", "Ge", "Ge", "Ge", "Ge", "Ge", "Ge", "Ge", "Ge", "Ge", "Ge", "Ge", "Ge", "Ge", "Ge", "Ge", "Ge", "Ge", "Ge", "Ge", "Ge", "Ge", "Ge", "Ge", "Ge", "Ge", "Ge", "Ge", "Ge", "Ge", "Ge", "Ge", "Ge", "Ge", "Ge", "Ge", "Ge", "Ge", "Ge", "Ge", "Ge", "Ge", "Ge", "Ge", "Ge", "Ge", "H", "H", "H", "H", "H", "H", "H", "H", "H", "H", "H", "H", "H", "H", "H", "H", "H", "H", "H", "H", "H", "H", "H", "H"], "positions": [[8.485, 5.657, 2.937], [0.0, 8.485, 2.937], [8.485, 0.0, 2.937], [0.0, 2.828, 2.937], [2.828, 5.657, 2.937], [5.657, 8.485, 2.937], [2.828, 0.0, 2.937], [5.657, 2.828, 2.937], [9.899, 4.243, 4.352], [1.414, 7.071, 4.352], [9.899, 9.899, 4.352], [1.414, 1.414, 4.352], [4.243, 4.243, 4.352], [7.071, 7.071, 4.352], [4.243, 9.899, 4.352], [7.071, 1.414, 4.352], [0.023, 5.634, 5.76], [2.851, 8.463, 5.762], [11.29, 0.024, 5.762], [2.806, 2.851, 5.76], [5.633, 5.68, 5.761], [8.463, 8.508, 5.76], [5.679, 11.291, 5.761], [8.509, 2.805, 5.761], [1.415, 4.243, 7.26], [4.242, 7.072, 7.263], [1.414, 9.9, 7.09], [4.242, 1.415, 7.091], [7.07, 4.242, 7.089], [9.899, 7.071, 7.089], [7.069, 9.899, 7.261], [9.897, 1.414, 7.264], [2.828, 5.657, 8.731], [5.656, 8.487, 8.73], [2.827, 0.001, 8.461], [5.657, 2.83, 8.46], [8.483, 5.658, 8.459], [0.0, 8.487, 8.459], [8.483, -0.001, 8.731], [11.312, 2.831, 8.728], [4.326, 4.158, 10.028], [7.154, 6.987, 10.028], [4.158, 9.986, 10.029], [6.986, 1.501, 10.028], [9.815, 4.331, 10.027], [1.33, 7.158, 10.028], [9.983, 9.815, 10.028], [1.496, 1.33, 10.027], [6.186, 5.126, 11.296], [9.016, 7.954, 11.295], [5.127, 0.532, 11.298], [7.955, 3.361, 11.294], [10.784, 6.189, 11.296], [2.299, 9.016, 11.298], [0.53, 10.783, 11.295], [3.358, 2.297, 11.294], [7.637, 4.808, 2.007], [9.334, 6.505, 2.007], [0.848, 9.334, 2.007], [10.465, 7.637, 2.007], [7.639, 10.467, 2.0], [9.331, 0.846, 2.0], [10.467, 1.982, 2.0], [0.846, 3.674, 2.0], [1.982, 4.811, 2.0], [3.674, 6.503, 2.0], [4.811, 7.639, 2.0], [6.503, 9.331, 2.0], [1.98, 10.465, 2.007], [3.677, 0.848, 2.007], [4.808, 1.98, 2.007], [6.505, 3.677, 2.007], [5.802, 5.512, 12.744], [8.632, 8.341, 12.743], [5.509, 0.148, 12.746], [8.336, 2.976, 12.743], [11.166, 5.804, 12.745], [2.681, 8.632, 12.747], [0.145, 11.168, 12.743], [2.974, 2.684, 12.742]], "held_atoms": [0, 1, 2, 3, 4, 5, 6, 7, 8, 9, 10, 11, 12, 13, 14, 15, 56, 57, 58, 59, 60, 61, 62, 63, 64, 65, 66, 67, 68, 69, 70, 71], "kicked_atoms": [48, 72], "direction_of_the_kick": [0, 0, 1], "moves_of_over_0.2_Å_by_the_end_of_the_trial_at_8.04_eV": {"Ge 35": [0.07, 0.14, 0.23], "Ge 36": [-0.14, -0.07, 0.24], "Ge 38": [-0.08, 0.13, 0.13], "Ge 39": [-0.13, 0.08, 0.14], "Ge 40": [0.17, 0.33, 0.22], "Ge 41": [-0.33, -0.18, 0.23], "Ge 43": [0.06, 0.23, 0.3], "Ge 44": [-0.23, -0.08, 0.31], "Ge 48": [0.85, -0.82, 4.69], "Ge 51": [0.25, -0.24, 0.79], "H 72": [0.68, -1.11, 1.75], "H 75": [1.03, -0.95, -0.77]}}, "run_times": ["r²SCAN relaxation in VASP (80 atoms): 733 s on 32 vCPUs (Intel Xeon).", "single point in VASP (r²SCAN), 7 runs (78 to 80 atoms): 92 to 829 s each on 32 vCPUs (AMD EPYC, Intel Xeon).", "single points of a free atom or molecule in VASP, in several spin states (r²SCAN), 4 runs (2 atoms): 51 to 115 s each on 16 vCPUs (AMD EPYC, Intel Xeon).", "a leg of a r²SCAN trajectory in VASP, 16 runs (80 atoms): 1,987 to 4,711 s each on 32 vCPUs (AMD EPYC, Intel Xeon).", "PBEsol relaxation in VASP (80 atoms): 205 s on 32 vCPUs (Intel Xeon).", "a leg of a PBEsol trajectory in VASP, 8 runs (80 atoms): 974 to 4,560 s each on 32 vCPUs (AMD EPYC, Intel Xeon).", "single point in VASP (PBEsol), 2 runs (78 to 79 atoms): 173 to 207 s each on 32 vCPUs (AMD EPYC).", "single points of a free atom or molecule in VASP, in several spin states (PBEsol), 2 runs (1 to 2 atoms): 15 to 31 s each on 16 vCPUs (AMD EPYC, Intel Xeon).", "RPBE relaxation in VASP (80 atoms): 276 s on 32 vCPUs (Intel Xeon).", "a leg of a RPBE trajectory in VASP, 8 runs (80 atoms): 1,703 to 4,555 s each on 32 vCPUs (AMD EPYC, Intel Xeon).", "single point in VASP (RPBE), 4 runs (78 atoms): 132 to 664 s each on 32 vCPUs (AMD EPYC).", "single points of a free atom or molecule in VASP, in several spin states (RPBE), 4 runs (2 atoms): 24 to 42 s each on 16 vCPUs (AMD EPYC, Intel Xeon).", "single points in VASP (r²SCAN, r²SCAN+rVV10, PBEsol, RPBE), 2 runs (78 to 80 atoms): 230 to 2,042 s each on 32 vCPUs (AMD EPYC, Intel Xeon).", "single points of a free atom or molecule in VASP, in several spin states (r²SCAN, r²SCAN+rVV10, PBEsol, RPBE) (2 atoms): 85 s on 16 vCPUs (AMD EPYC).", "r²SCAN single point in VASP, with Bader's charges by critic2 (80 atoms): 249 s on 32 vCPUs (AMD EPYC).", "single points in VASP (r²SCAN, HSE06), 2 runs (78 to 80 atoms): 596 to 1,907 s each on 32 vCPUs (AMD EPYC, Intel Xeon).", "single points of a free atom or molecule in VASP, in several spin states (r²SCAN, HSE06) (2 atoms): 76 s on 16 vCPUs (AMD EPYC)."]}